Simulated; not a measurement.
{"reaction": "Sn(hmds)2 → Sn(hmds) + hmds", "what": "Loss of hmds from bis(bis(trimethylsilyl)amido)tin as a radical, in the gas", "ligands": {"hmds": "bis(trimethylsilyl)amido"}, "about": "Each species is calculated as one uncharged molecule in vacuum, in its lowest form found, whatever its form in a real solid, liquid or vapour. Molecules are chosen to fill series, and some have never been made.", "series": ["Loss of hmds from M(hmds)2 as a radical, in the gas", "Loss of X from SnX2 as a radical, in the gas"], "method": {"program": "The DFT code, in Gaussian basis sets, with all electrons and scalar relativity (X2C).", "structures": "Shapes, conformers and spins were searched with the learned potential OrbMol-v2. The lowest few of each spin were then relaxed in PBE0-D3(BJ), which also gave the harmonic vibrations. That used x2c-TZVPPall on C and H, and the energies' basis on other atoms.", "energies": "Single points on those structures, each with a search for lower electronic states, in x2c-TZVPPall (quadruple zeta from K on) with added diffuse functions, and with no counterpoise correction. Open shells are unrestricted, and so is a singlet where that lowers it. Each species has the spin that is lowest in ωB97M-V, which is the main method. ωB97M(2) is a double hybrid.", "thermal_terms": "An ideal gas at 1 bar, of rigid rotors with PBE0-D3(BJ)'s unscaled harmonic vibrations. The entropy of modes under about 100 cm⁻¹ is damped by Grimme's formula. Only one conformer counts, so entropies and free energies of floppy molecules are rough. All the methods share these terms, and the spin–orbit shift.", "charges_and_bond_orders": "Intrinsic charges and spin populations come from the DFT code's own form of intrinsic atomic orbitals, and bond orders are Wiberg–Mayer indices in similar orbitals.", "spin_orbit_coupling": "Its shift is that of self-consistent two-component PBE0, in a triple-zeta basis with spin–orbit core potentials on heavy atoms. A light degenerate radical has its first-order lowering instead, and a free F, Cl or Br atom has its hydride's shift plus that lowering (an atom's from the DFT code's built-in PBE atom)."}, "check_against_measurements": "This reaction counts as unchecked, as the check had too few cases like it. On 36 measured main-group bond enthalpies (nearly all to H, halogens or alkyls, and none of them to Ga or In), ωB97M-V is off by a mean of 10 kJ/mol (3.1%), and passes the marks that were set beforehand.", "check_of_the_search": "Of 139 random reactions that were searched again, with 2.5 times the effort and other random starts, 0 of 263 species and 2 of 32 saddles came out over 4 kJ/mol lower. The largest fall in a barrier was 41 kJ/mol (13%). The reaction enthalpies moved by a mean of 0.1 kJ/mol (0.04%). That leaves out 1 whose repeat hadn't ended.", "products_less_reactants": {"enthalpy_at_298_K_kJ_per_mol": {"ωB97M-V": 329.2, "PBE0-D3(BJ)": 317.5, "r²SCAN-D4": 303.6, "ωB97M(2)": 334.4}, "agreement": "The 4 values agree on its sign. They span 31 kJ/mol, or 9% of ωB97M-V's.", "its_parts_kJ_per_mol": {"ωB97M-V electronic energy": 344.4, "spin–orbit shift": -7.1, "PBE0-D3(BJ) zero-point energy": -9.7, "heating to 298 K": 1.5}, "PBE0-D3(BJ)_entropy_at_298_K_J_per_mol_K": 245, "ωB97M-V_Gibbs_energy_at_1_bar_kJ_per_mol": {"298 K": 256, "500 K": 205, "700 K": 154}, "D3(BJ)_dispersion's_part_of_PBE0's_value_kJ_per_mol": 48.1}, "the_broken_bond_in_PBE0-D3(BJ)": {"ligand": "hmds", "distances_Å": {"Sn–N": 2.086}, "bond_order": 0.86, "relaxed_force_constant_N_per_m": 211, "ligand's_intrinsic_charge_e": -0.41, "ligand's_Bader_charge_e": -0.6, "electronic_energy_to_part_the_unrelaxed_fragments_kJ_per_mol": 350, "their_relaxation_afterwards_kJ_per_mol": {"the rest": -6, "the ligand": -13}}, "ceilings_on_the_rate": {"method": "A rough ceiling, as no path was searched: the equilibrium constant, times the rate at which the two products would rejoin if every collision of hard spheres 5 Å across did so, and at most kT/h. A barrier to rejoining, a change of spin or the need to line up makes the real rate lower, perhaps by powers of ten. It's the forward rate alone, in the high-pressure limit, so a small molecule at a reactor's pressure can be far slower, and a surface far faster. The rates aren't checked against measurements, and an error of 10 kJ/mol changes one 8-fold at 300 °C. The methods share their entropies, whose error can be tenfold too, and isn't in the spread.", "200 °C": {"log10_of_the_rate_per_s": {"ωB97M-V": -13.8, "PBE0-D3(BJ)": -12.5, "r²SCAN-D4": -11.0, "ωB97M(2)": -14.4}, "spread_across_methods_in_powers_of_ten": 3.4, "in_ωB97M-V": {"set_by": "the products' parting", "ΔH_kJ_per_mol": 327, "log10_of_the_prefactor_of_exp(−ΔH/RT)_per_s": 22.3}}, "300 °C": {"log10_of_the_rate_per_s": {"ωB97M-V": -7.4, "PBE0-D3(BJ)": -6.4, "r²SCAN-D4": -5.1, "ωB97M(2)": -7.9}, "spread_across_methods_in_powers_of_ten": 2.8, "in_ωB97M-V": {"set_by": "the products' parting", "ΔH_kJ_per_mol": 326, "log10_of_the_prefactor_of_exp(−ΔH/RT)_per_s": 22.3}}, "400 °C": {"log10_of_the_rate_per_s": {"ωB97M-V": -3.0, "PBE0-D3(BJ)": -2.1, "r²SCAN-D4": -1.0, "ωB97M(2)": -3.4}, "spread_across_methods_in_powers_of_ten": 2.4, "in_ωB97M-V": {"set_by": "the products' parting", "ΔH_kJ_per_mol": 324, "log10_of_the_prefactor_of_exp(−ΔH/RT)_per_s": 22.2}}}, "species": [{"species": "Sn(hmds)2", "name": "bis(bis(trimethylsilyl)amido)tin", "formula": "C12H36N2Si4Sn", "spin": "singlet", "spins_tried": ["singlet", "triplet"], "starts_relaxed": {"by the learned potential": 54, "by DFT, until clearly higher": 3}, "in_PBE0-D3(BJ)": {"bonds_to_the_centre": [{"ligand": "hmds", "count": 2, "distances_Å": {"Sn–N": 2.086}, "bond_order": 0.86, "relaxed_force_constant_N_per_m": 211, "ligand's_intrinsic_charge_e": -0.41}], "angles_degrees": {"N–Sn–N": [103]}, "centre's_charge_e": {"intrinsic": 0.81, "Bader": 1.2}, "dipole_moment_D": 0.46, "highest_filled_level_eV": -6.23, "orbital_gap_eV": 4.31, "zero_point_energy_kJ_per_mol": 1201.2, "entropy_at_298_K_J_per_mol_K": 845, "strongest_harmonic_infrared_bands_[cm⁻¹,km/mol]": [[856, 250], [869, 883], [944, 463], [959, 444], [1270, 350]], "atoms_Å": "Sn 0.000 0.000 0.000; C 0.268 -3.045 1.383; Si 1.871 -2.079 1.572; C 1.944 -1.475 3.346; C 3.273 -3.284 1.270; N 1.893 -0.767 0.426; Si 3.379 0.023 -0.014; C 3.030 1.710 -0.757; C 4.449 0.336 1.498; C 4.403 -0.989 -1.217; H -0.619 -2.458 1.638; H 0.146 -3.430 0.368; H 0.282 -3.904 2.060; H 1.871 -2.312 4.045; H 2.872 -0.940 3.556; H 1.114 -0.794 3.552; H 3.242 -3.675 0.250; H 4.256 -2.838 1.430; H 3.180 -4.130 1.956; H 2.424 1.657 -1.660; H 3.977 2.197 -1.006; H 2.516 2.355 -0.038; H 3.929 0.961 2.227; H 4.753 -0.585 2.000; H 5.360 0.860 1.197; H 3.820 -1.331 -2.072; H 4.820 -1.870 -0.727; H 5.238 -0.394 -1.596; C -2.558 1.577 -2.841; Si -0.741 1.878 -2.493; C 0.049 2.694 -3.984; C -0.645 3.115 -1.078; N 0.096 0.418 -2.041; Si 0.626 -0.726 -3.240; C -0.701 -1.000 -4.542; C 0.935 -2.402 -2.458; C 2.174 -0.160 -4.137; H -3.045 1.132 -1.970; H -2.704 0.901 -3.685; H -3.072 2.515 -3.068; H -0.024 2.085 -4.886; H 1.105 2.905 -3.803; H -0.453 3.644 -4.186; H -1.118 4.052 -1.384; H -1.168 2.778 -0.178; H 0.390 3.341 -0.810; H -1.622 -1.376 -4.093; H -0.353 -1.744 -5.264; H -0.943 -0.093 -5.099; H 1.246 -3.108 -3.232; H 1.705 -2.374 -1.688; H 0.019 -2.798 -2.009; H 1.952 0.673 -4.807; H 2.955 0.166 -3.451; H 2.578 -0.974 -4.744"}}, {"species": "Sn(hmds)", "name": "(bis(trimethylsilyl)amido)tin", "formula": "C6H18NSi2Sn", "spin": "doublet", "⟨S²⟩_in_ωB97M-V": 0.753, "spins_tried": ["doublet", "quartet"], "starts_relaxed": {"by the learned potential": 66, "by DFT, until clearly higher": 2}, "in_PBE0-D3(BJ)": {"bonds_to_the_centre": [{"ligand": "hmds", "count": 1, "distances_Å": {"Sn–N": 2.06}, "bond_order": 1.04, "relaxed_force_constant_N_per_m": 247, "ligand's_intrinsic_charge_e": -0.34}], "centre's_charge_e": {"intrinsic": 0.34, "Bader": 0.58}, "centre's_intrinsic_spin_population": 0.98, "dipole_moment_D": 0.13, "highest_filled_level_eV": -4.35, "orbital_gap_eV": 2.01, "zero_point_energy_kJ_per_mol": 599.1, "entropy_at_298_K_J_per_mol_K": 561, "strongest_harmonic_infrared_bands_[cm⁻¹,km/mol]": [[834, 104], [856, 147], [882, 433], [932, 444], [1270, 153]], "atoms_Å": "Sn 0.000 0.000 0.000; C -2.731 -1.291 1.745; Si -3.241 -0.540 0.106; C -4.718 0.561 0.467; C -3.763 -1.935 -1.030; N -1.932 0.377 -0.608; Si -2.216 1.613 -1.813; C -2.727 3.220 -0.997; C -0.672 1.943 -2.823; C -3.539 1.078 -3.033; H -1.945 -2.040 1.642; H -3.603 -1.779 2.192; H -2.382 -0.532 2.450; H -5.515 -0.039 0.915; H -4.452 1.345 1.179; H -5.129 1.041 -0.423; H -2.917 -2.597 -1.232; H -4.555 -2.534 -0.571; H -4.134 -1.565 -1.987; H -2.866 4.007 -1.742; H -1.955 3.553 -0.299; H -3.659 3.114 -0.440; H -0.918 2.657 -3.616; H -0.296 1.035 -3.302; H 0.139 2.370 -2.231; H -3.230 0.178 -3.568; H -3.688 1.870 -3.772; H -4.503 0.878 -2.566"}}, {"species": "hmds", "name": "bis(trimethylsilyl)aminyl radical", "formula": "C6H18NSi2", "smiles": "C[Si](C)(C)[N][Si](C)(C)C", "spin": "doublet", "⟨S²⟩_in_ωB97M-V": 0.754}], "run_times": ["search over shapes, conformers and spins, with the learned potential OrbMol-v2, 3 runs (27 to 55 atoms): 36 to 924 s each on 4 vCPUs (AMD EPYC, Intel Xeon).", "PBE0-D3(BJ) relaxations and vibrations, in the DFT code (55 atoms): 898 s on 32 vCPUs (AMD EPYC).", "single points in four functionals, with PBE0's charges and bond orders, in the DFT code (55 atoms): 373 s on 32 vCPUs (AMD EPYC).", "PBE0-D3(BJ) relaxations and vibrations, in the DFT code (28 atoms): 503 s on 16 vCPUs (AMD EPYC).", "single points in four functionals, with PBE0's charges and bond orders, in the DFT code (28 atoms): 248 s on 16 vCPUs (Intel Xeon).", "PBE0-D3(BJ) relaxations and vibrations, in the DFT code (27 atoms): 251 s on 8 vCPUs (AMD EPYC).", "single points in four functionals, with PBE0's charges and bond orders, in the DFT code (27 atoms): 218 s on 8 vCPUs (AMD EPYC).", "PBE0 single points without and with spin–orbit coupling, in the DFT code (55 atoms): 79 s on 16 vCPUs (AMD EPYC).", "PBE0 single points without and with spin–orbit coupling, in the DFT code, 2 runs (27 to 28 atoms): 136 to 219 s each on 8 vCPUs (AMD EPYC).", "PBE0-D3(BJ) single points of the two unrelaxed fragments, in the DFT code (28 atoms): 31 s on 16 vCPUs (AMD EPYC)."]}